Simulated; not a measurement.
{"formula": "CuCl", "space_group": "F-43m", "property": "the electronic and static permittivities, Born charges and optical vibrations at Γ", "method": {"name": "the dielectric response, starting from the crystal as relaxed in revPBE+D3", "program": "our DFT code", "run_in": "revPBE+D3", "as_run": ["Our DFT code calculated the response to a field and the vibrations at Γ by perturbation theory in revPBE+D3, for the relaxed crystal."], "by_quantity": ["birefringence: revPBE+D3, of the electrons alone, at long wavelengths; in size", "refractive index: revPBE+D3, of the electrons alone, at long wavelengths"], "in_general": "Perturbation theory gives the electronic permittivity and, except in most magnets, the Born charges. Where it can't take the ground state's functional, another stands in. Harmonic vibrations give the ions' part. Against measurements, r²SCAN's electronic permittivity was typically 5% off (HSE06's 2%), at worst 31% high or 66% low, and the top frequency 3%. Across 120 crystals, r²SCAN's static permittivity was typically 4% off below 20, and 21% above. Our DFT code gives the electrons' response and force constants. A repeat uses VASP. Our own scripts take slopes where runs give only forces or Berry phases, impose symmetry and sum rules, find the modes, and apply Gonze and Lee's formulas.", "caveats": ["In our tests r²SCAN's ε∞ was 7% above measurement in GaAs, but 29% in Cu₂O, whose band edge has d states."]}, "notes": ["Our DFT code calculated the response to a field and the vibrations at Γ by perturbation theory in revPBE+D3, for the relaxed crystal."], "caution": "Some of these results are doubtful; see the notes after them.", "structure": {"cell": {"a": 5.318}, "sites": [["Cu", "4a", 0, 0, 0], ["Cl", "4c", 0.25, 0.25, 0.25]], "relaxed_in": "revPBE+D3", "starting_structure": "a measured one from the Crystallography Open Database"}, "values": {"electronic_permittivity": 5.0, "static_permittivity": 7.2, "refractive_index": 2.237, "birefringence": 0, "lowest_optical_vibration_at_Γ_in_cm⁻¹": 170, "highest_vibration_at_Γ_without_the_longitudinal_shift_in_cm⁻¹": 170, "highest_vibration_at_Γ_with_the_longitudinal_shift_in_cm⁻¹": 203}, "notes_on_the_results": {"notes": ["Electronic permittivity ε∞, with the ions held: 5.00. Well below the gap and above the vibrations, the mean gives a refractive index of 2.237. In revPBE+D3, whose gaps are usually too narrow, the least direct gap is only 0.74 eV, so the index and the figures that follow from it may be too large. In our tests r²SCAN's ε∞ was 7% above measurement in GaAs, but 29% in Cu₂O, whose band edge has d states.", "Born charges in e, as means over directions: Cu +1.04, Cl −1.04.", "Static permittivity, with the ions free and the cell held: 7.16. The ions' part comes from the vibration at 170 cm⁻¹, whose kinetic energy is 64% Cl and 36% Cu.", "Optical vibrations at Γ, without the longitudinal shift, in cm⁻¹: 170* (×3). Those marked * are infrared-active. With the field that a long polar wave brings, the highest frequency in any direction is 203 cm⁻¹."], "on_the_method": {"caveats": ["In revPBE+D3, whose gaps are usually too narrow, the least direct gap is only 0.74 eV, so the index and the figures that follow from it may be too large."]}}, "run_times": {"this_calculation": ["Our DFT code, revPBE+D3 DFPT Γ-point phonons, permittivity and Born charges with their ground state (2 atoms, 1,024 k-points, 2,048-point k-mesh for the field's response in a reduced basis): 57 s on 4 vCPUs (Intel Xeon)."]}}